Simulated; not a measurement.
{"what": "The passage of one Sb atom through graphene with a four-atom hole (one C and its three neighbours) whose 6 rim atoms each carry one H.", "series": ["Metals through graphene with a four-atom hole (one C and its three neighbours) whose 6 rim atoms each carry one H (the metal changes)", "Sb through openings in graphene (the opening changes)"], "method": "Plane-wave PAW DFT in our DFT code, with a smooth cutoff about 510 eV, Gaussian smearing of 0.05 eV, a dipole correction and a search for lower electronic states at each minimum and top. Structures, and every value that names no other method, are from r²SCAN+rVV10 on a shifted 2×2 k-mesh, at its own lattice constant. The values of HSE06+rVV10, rev-vdW-DF2, RPBE are single points at those structures, and not their own minima or saddles. HSE06's rVV10 has our DFT code's own fitted damping. RPBE has no dispersion. Each value under energies includes the change that r²SCAN+rVV10 gave on a shifted 4×4 k-mesh. The periodic cell is neutral, with one guest, and the sheet free-standing, with no substrate, metal film or field. Energies are static, with no zero-point or thermal terms, and with collinear spin and no spin–orbit coupling.", "search": "The learned potential PET-MAD-S 1.6 proposed the structures: it dropped the atom on up to ten spots of each face (or of one, where they're alike) and put it at 16 random places in the sheet, all within 3.0 Å of the defect's middle, and relaxed 3 ways through, of which 1 had its minima relaxed in DFT. The minima and tops given here were then relaxed in r²SCAN+rVV10, with every atom free and the cell fixed, the tops by a climbing elastic band. The atom was also dropped into the widest channel in r²SCAN+rVV10 itself. The path is the lowest over all those hops, which may be joined through copies by symmetry. Hops that looked far lower than the highest weren't climbed. No path was tried on which the atom stays behind in place of one of the sheet's, so a lower route may exist.", "lab_check": "The barriers are unchecked, as we found no measured one for a metal's passage through a known opening. Against related measurements, mostly on supported sheets or bulk crystals, r²SCAN+rVV10 missed two of our marks. Taking a top under the free atom's energy plus 0.3 eV as passable, it gave 4 of 5 reported outcomes (3 of them inferred with DFT's help), but not the only one that was blocked, Au at bilayer silica. For K on graphene it gave a binding 46% (0.46 eV) stronger, and a height just over 7% lower, than those on graphite, against marks of 25% and 7%. It met our marks on 6 bond lengths in graphene's holes (1.2% off on average; 4 are EXAFS fits of N-doped carbon powders) and on adatoms' sites and magnetism (5 of 6 right, but not Co's site).", "known_errors": "The search can miss a lower path or minimum. A second one, with other random starts and twice the effort, moved 5 of 58 random cases' barriers by over 0.1 eV: one down by 0.4 eV (53%), and four up by 8 to 14%. Another learned potential led DFT to a barrier over 0.1 eV lower in 2 of 27 (by 4 to 5%), and to such a deeper minimum in 1 of 28 (by 7% of its binding). Cells about twice as large moved 10 barriers by 0.05 eV on average (1.5% of their mean, but 45% of the smallest), and their binding energies by up to 7%, though the cases that depend most on the k-mesh weren't among them. In 4 cases VASP, on the same structures, differed by up to 0.02 eV in the barrier (at most 8%) and up to 0.13 eV in the binding energy (29% of that one).", "definitions": "A minimum counts if the guest has pulled none of the sheet's atoms from its place and lies within 3.8 Å of the defect's axis, or else only where no other was found. A landing is the lowest such one that an atom dropped from that side relaxed into, which can lie within the sheet, or at which the proposed paths stopped at over 0.5 Å from the middle on that side, if the way from there has the same top. A barrier is the path's top over that landing, so it leaves out the energy to get away again afterwards. The binding energy is the free atom's and the empty sheet's, less that of the deepest minimum that counts, which needn't lie on the path. A height is over the sheet's middle plane, as that lies about the atom. The solid metal is rhombohedral Sb.", "empty_sheet": {"cell": "C68H6", "unstrained_lattice_constant_A": 2.455, "faces_are_alike": true, "widest_straight_channel_radius_to_the_nuclei_A": 1.66, "buckling_A": 1.85, "cell_moment_muB": {"r²SCAN+rVV10": 2.0, "HSE06+rVV10": 2.0, "rev-vdW-DF2": 2.0, "RPBE": 2.0}, "work_function_of_the_upper_face_eV": 4.23, "about": "This is the lowest form that was found from starts near the plain cut. One whose atoms have hopped to other sites could be lower.", "largest_move_as_the_opening_relaxed_A": 1.59}, "free_atom_moment_muB": {"r²SCAN+rVV10": 3.0, "HSE06+rVV10": 3.0, "rev-vdW-DF2": 3.0, "RPBE": 3.0}, "energies": {"barrier_from_above_eV": {"r²SCAN+rVV10": 1.09, "HSE06+rVV10": 1.09, "rev-vdW-DF2": 0.98, "RPBE": 0.89}, "binding_energy_eV": {"r²SCAN+rVV10": 0.76, "HSE06+rVV10": 0.94, "rev-vdW-DF2": 1.11, "RPBE": 0.47}, "top_over_the_free_atom_eV": {"r²SCAN+rVV10": 0.54, "HSE06+rVV10": 0.29, "rev-vdW-DF2": 0.15, "RPBE": 0.95}, "top_over_the_deepest_minimum_eV": {"r²SCAN+rVV10": 1.3, "HSE06+rVV10": 1.23, "rev-vdW-DF2": 1.26, "RPBE": 1.42}, "deepest_minimum_over_the_solid_metal_eV": {"r²SCAN+rVV10": 2.03}, "top_over_the_solid_metal_eV": {"r²SCAN+rVV10": 3.33}, "deepest_minimum_over_an_adatom_on_the_perfect_sheet_eV": {"r²SCAN+rVV10": -0.59, "HSE06+rVV10": -0.75, "rev-vdW-DF2": -0.93, "RPBE": -0.55}, "top_over_an_adatom_on_the_perfect_sheet_eV": {"r²SCAN+rVV10": 0.71, "HSE06+rVV10": 0.49, "rev-vdW-DF2": 0.34, "RPBE": 0.87}}, "agreement": {"barrier_from_above": "The 4 functionals span 0.20 eV (18% of r²SCAN+rVV10's value), and agree on the sign.", "binding_energy": "The 4 functionals span 0.64 eV (84% of r²SCAN+rVV10's value), and agree on the sign.", "top_over_the_free_atom": "The 4 functionals span 0.80 eV (148% of r²SCAN+rVV10's value), and agree on the sign."}, "rates": {"about": "log₁₀ of the passages a second of an atom at the upper landing, by Arrhenius's law with an assumed, and not calculated, attempt frequency of 10¹³ per second. It leaves out getting away on the far side, and the atom's leaving by easier ways.", "at_100_C": {"r²SCAN+rVV10": -1.7, "HSE06+rVV10": -1.7, "rev-vdW-DF2": -0.2, "RPBE": 1.0, "spread_in_decades": 2.7}, "at_400_C": {"r²SCAN+rVV10": 4.8, "HSE06+rVV10": 4.8, "rev-vdW-DF2": 5.7, "RPBE": 6.3, "spread_in_decades": 1.5}}, "landing_from_above": {"height_A": 1.58, "nearest_neighbours_A": {"C": [2.22, 2.22]}, "guest_hirshfeld_moment_muB": 0.81, "guest_bader_charge_e": 0.72, "largest_move_of_a_sheet_atom_A": 1.67, "cell_moment_muB": {"r²SCAN+rVV10": 1.0, "HSE06+rVV10": 1.0, "rev-vdW-DF2": 0.99, "RPBE": 1.0}, "work_function_of_the_upper_face_eV": 4.09}, "deepest_minimum": {"height_A": -1.73, "nearest_neighbours_A": {"C": [2.17, 2.21]}, "guest_hirshfeld_moment_muB": 0.82, "guest_bader_charge_e": 0.72, "largest_move_of_a_sheet_atom_A": 1.97, "cell_moment_muB": {"r²SCAN+rVV10": 1.0, "HSE06+rVV10": 1.0, "rev-vdW-DF2": 1.0, "RPBE": 1.0}, "work_function_of_the_upper_face_eV": 4.24}, "top_of_the_path": {"height_A": 0.22, "nearest_neighbours_A": {"C": [2.15, 2.16]}, "guest_hirshfeld_moment_muB": 0.73, "guest_bader_charge_e": 0.82, "largest_move_of_a_sheet_atom_A": 1.5, "cell_moment_muB": {"r²SCAN+rVV10": 1.0, "HSE06+rVV10": 1.0, "rev-vdW-DF2": 1.0, "RPBE": 1.0}, "work_function_of_the_upper_face_eV": 4.14, "energy_of_bending_the_sheet_alone_eV": 3.07}, "path": {"about": "From above to below, in r²SCAN+rVV10, without the finer mesh. Energies count from the landing from above, and the images' include the smearing's entropy.", "steps": [{"minimum_eV": 0.0, "height_A": 1.58, "nearest_neighbours_A": {"C": [2.22, 2.22]}}, {"hop": "climbed", "top_eV": 1.1, "images_height_A": [1.58, 1.77, 1.82, 1.34, 1.45, 1.75], "images_eV": [0.0, 0.45, 0.39, 1.1, 0.32, 0.14], "images_cell_moment_muB": [1.0, 1.0, 1.0, 0.0, 1.0, 1.0], "its_dips_relaxed": [{"minimum_eV": 0.24, "height_A": 2.19, "nearest_neighbours_A": {"C": [2.31, 2.36, 2.42]}}]}, {"minimum_eV": 0.14, "height_A": 1.75, "nearest_neighbours_A": {"C": [2.19, 2.23]}}, {"hop": "climbed", "top_eV": 1.17, "images_height_A": [1.75, 1.76, 1.35, 0.22, -0.99, -1.6, -1.75], "images_eV": [0.14, 0.19, 0.6, 1.17, 0.64, 0.24, 0.14], "images_cell_moment_muB": [1.0, 1.0, 1.0, 1.0, 1.0, 1.0, 1.0]}, {"minimum_eV": 0.14, "height_A": -1.75, "nearest_neighbours_A": {"C": [2.19, 2.23]}}, {"hop": "a copy of another by symmetry", "top_eV": 1.1, "images_height_A": [-1.75, -1.45, -1.34, -1.82, -1.77, -1.58], "images_eV": [0.14, 0.32, 1.1, 0.39, 0.45, 0.0], "images_cell_moment_muB": [1.0, 1.0, 0.0, 1.0, 1.0, 1.0], "its_dips_relaxed": [{"minimum_eV": 0.24, "height_A": -2.19, "nearest_neighbours_A": {"C": [2.31, 2.36, 2.42]}}]}, {"minimum_eV": 0.0, "height_A": -1.58, "nearest_neighbours_A": {"C": [2.22, 2.22]}}], "crosses_this_far_from_the_axis_A": 0.8}, "structures": {"about": "Cartesian positions in Å, from r²SCAN+rVV10, of the guest and of 24 of the sheet's atoms about its way.", "cell": [[14.728, 0.0, 0.0], [-7.364, 12.755, 0.0], [0.0, 0.0, 14.0]], "empty": ["C -1.37 2.21 0.92", "C -1.26 3.55 0.54", "C 1.23 -2.29 -0.92", "C 2.45 -2.87 -0.54", "C 2.52 0.05 -0.02", "C 3.68 -0.70 -0.20", "C 1.30 2.16 0.02", "C 2.51 1.45 0.00", "C 1.24 3.54 0.20", "C -3.67 -0.69 0.25", "C -3.65 -2.11 0.00", "C -2.43 -2.83 -0.25", "C -2.55 0.05 0.67", "C -3.72 2.15 0.33", "C -2.54 1.46 0.68", "C 0.00 -4.30 -0.33", "C -1.23 -2.23 -0.67", "C -0.01 -2.93 -0.68", "H -1.23 -1.19 -0.97", "H -1.65 -0.47 0.97", "H -0.54 1.70 1.38", "H 0.41 1.59 -0.18", "H 1.58 -0.44 0.17", "H 1.20 -1.31 -1.38"], "landing_from_above": ["Sb 1.32 -0.77 1.10", "C -1.33 2.19 0.73", "C -1.24 3.53 0.38", "C 1.17 -2.21 -0.59", "C 2.48 -2.89 -0.49", "C 2.50 0.09 -0.58", "C 3.74 -0.70 -0.49", "C 1.33 2.22 -0.42", "C 2.51 1.53 -0.38", "C 1.24 3.57 -0.03", "C -3.68 -0.69 0.37", "C -3.67 -2.12 0.18", "C -2.47 -2.86 -0.04", "C -2.56 0.05 0.73", "C -3.72 2.15 0.34", "C -2.52 1.46 0.64", "C -0.02 -4.31 -0.10", "C -1.26 -2.26 -0.43", "C -0.07 -2.95 -0.39", "H -1.25 -1.23 -0.73", "H -1.65 -0.45 1.04", "H -0.44 1.65 1.04", "H 0.44 1.69 -0.73", "H 1.89 -0.14 -1.45", "H 1.07 -1.56 -1.45"], "deepest_minimum": ["Sb 1.36 -0.44 -2.26", "C -1.36 2.23 0.92", "C -1.26 3.57 0.57", "C 1.25 -2.43 -1.40", "C 2.50 -2.88 -0.64", "C 2.42 0.04 -0.38", "C 3.70 -0.70 -0.37", "C 1.29 2.20 -0.11", "C 2.46 1.50 -0.17", "C 1.23 3.58 0.17", "C -3.67 -0.65 0.33", "C -3.64 -2.08 0.10", "C -2.42 -2.80 -0.15", "C -2.55 0.08 0.73", "C -3.73 2.18 0.38", "C -2.54 1.49 0.72", "C 0.00 -4.27 -0.36", "C -1.20 -2.19 -0.59", "C -0.03 -2.89 -0.73", "H -1.23 -1.15 -0.91", "H -1.65 -0.43 1.01", "H -0.50 1.70 1.31", "H 0.38 1.67 -0.33", "H 1.71 -0.43 0.32", "H 1.29 -3.05 -2.31"], "top_of_the_path": ["Sb -0.69 -0.43 0.27", "C -1.48 2.26 1.18", "C -1.28 3.59 0.73", "C 1.27 -2.26 -0.91", "C 2.49 -2.86 -0.55", "C 2.63 0.03 0.34", "C 3.72 -0.69 -0.10", "C 1.44 2.16 0.69", "C 2.60 1.44 0.38", "C 1.29 3.54 0.54", "C -3.72 -0.70 0.26", "C -3.65 -2.11 -0.04", "C -2.46 -2.83 -0.33", "C -2.66 0.02 1.01", "C -3.73 2.17 0.33", "C -2.62 1.52 0.88", "C 0.03 -4.28 -0.52", "C -1.25 -2.16 -0.90", "C 0.05 -2.91 -0.82", "H -1.48 -1.79 -1.91", "H -2.67 -0.31 2.05", "H -0.74 1.80 1.81", "H 0.62 1.56 1.00", "H 1.77 -0.51 0.69", "H 1.29 -1.22 -1.23"]}, "run_times": ["relaxation with r²SCAN+rVV10 in our DFT code (2 atoms): 4 s on 8 vCPUs (AMD EPYC).", "starting structures, relaxed by the learned potential PET-MAD-S 1.6 (74 atoms): 132 s on 4 vCPUs (AMD EPYC).", "r²SCAN+rVV10 relaxations in our DFT code, with searches for lower electronic states, 20 runs (74 to 75 atoms): 136 to 566 s each on 16 vCPUs (AMD EPYC, Intel Xeon).", "a search for resting places and paths, by the learned potential PET-MAD-S 1.6 (75 atoms): 701 s on 8 vCPUs (Intel Xeon).", "r²SCAN+rVV10 climbing elastic band in our DFT code, with a search for lower electronic states at its top, 2 runs (75 atoms): 894 to 1,971 s each on 16 vCPUs (AMD EPYC, Intel Xeon).", "single points in our DFT code, with searches for lower electronic states, by r²SCAN+rVV10, rev-vdW-DF2, RPBE, 5 runs (1 to 75 atoms): 46 to 578 s each on 16 vCPUs (AMD EPYC).", "HSE06+rVV10 single point in our DFT code, started from r²SCAN+rVV10's, with searches for lower electronic states, 4 runs (74 to 75 atoms): 25 to 47 s each on one H200.", "single points in our DFT code, with searches for lower electronic states, by r²SCAN+rVV10 (74 atoms): 92 s on 16 vCPUs (AMD EPYC).", "HSE06+rVV10 single point in our DFT code, started from r²SCAN+rVV10's, with searches for lower electronic states (1 atoms): 23 s on one H100.", "r²SCAN+rVV10 relaxation of the solid metal in our DFT code (2 atoms): 12 s on 8 vCPUs (AMD EPYC)."]}